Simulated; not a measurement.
{"formula": "Ca2Sb2S5", "space_group": "P2_1/c", "property": "Bader charges", "method": {"name": "r²SCAN+rVV10, with Bader's analysis of the density", "program": "our DFT code", "known_error": "In our tests on over 100 crystals, our DFT code's and VASP's mean charges of an element differed by 0.01 e in the median, and by about 0.3 e at most, in perchlorates, where our DFT code's match a calculation with all the electrons."}, "notes": ["Sites are numbered by element in the order of the structure's list, and are given only where an element's atoms differ by 0.05 e or more.", "A Bader charge is not an oxidation state: in a salt it's usually smaller, and in an alloy it also counts how the atoms share the space.", "Our own script averages the atoms' charges, and gives any maximum of the density on a bond between two like atoms of a non-metal or metalloid to those atoms.", "The values leave out spin–orbit coupling.", "The remaining notes are on the crystal's structure and ground state.", "The gap in r²SCAN+rVV10 is typically 20 to 30% too narrow, by our tests."], "structure": {"cell": {"a": 15.04, "b": 5.689, "c": 11.33, "beta": 111.17}, "sites": [["Ca", "4e", 0.1059, 0.2211, 0.3068], ["Ca", "4e", 0.3342, 0.231, 0.1672], ["Sb", "4e", 0.124, 0.7421, 0.5721], ["Sb", "4e", 0.3846, 0.6596, 0.9467], ["S", "4e", 0.0976, 0.7225, 0.2754], ["S", "4e", 0.1209, 0.191, 0.0633], ["S", "4e", 0.2983, 0.7309, 0.1581], ["S", "4e", 0.3044, 0.2206, 0.4033], ["S", "4e", 0.4998, 0.0111, 0.6534]], "relaxed_in": "r²SCAN+rVV10", "starting_structure": "a measured one from the Crystallography Open Database"}, "values": {"mean_charges_e": {"Ca": 1.54, "Sb": 1.23, "S": -1.11}, "charges_of_unlike_sites_e": {"S1": -1.18, "S2": -1.17, "S3": -1.06, "S4": -1.15, "S5": -0.99}, "mean_basin_volumes_Å3": {"Ca": 13.6, "Sb": 24.5, "S": 29.9}}, "ground_state": {"method": "r²SCAN+rVV10", "program": "our DFT code", "energy_above_hull_meV_per_atom": 1, "magnetic_order": "none"}, "run_times": {"this_property": ["Our DFT code, r²SCAN+rVV10 single point with Bader charges (36 atoms, 48 k-points): 32 s on 16 vCPUs (AMD EPYC)."]}}